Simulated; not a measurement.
{"series": "A molecule breaks one of a surface atom's bonds (the etchant: COF₂; the proton's relay: none; the atom's end groups: (OH); the atom's bonds to the solid: 3; the kind of bond: an end group's)", "what_changes": "the surface and its site", "about": "These values are gathered from the members' own records, and the series may have further members that aren't given here. A pair of members is compared in the methods that have both. The methods disagree on it if two put it in opposite orders, each by more than any stated margin, and it's otherwise too close to tell if one is within that margin. Signs are counted likewise. A percentage is null where the mean size is within the margin. Agreement between methods doesn't show that they're right.", "quantities": [{"quantity": "the barrier from the lowest earlier minimum on the surface to the saddle, in eV", "methods_and_checks": ["Plane-wave PAW DFT on slabs in the DFT code, with no zero-point terms. A learned potential proposed the structures, r²SCAN+rVV10 converged them, and any other method is a single point on those. Where 17 saddles from the same search were set against experiments, mostly for small molecules on silicon and metals, r²SCAN+rVV10's energy from the gas was off by 0.38 eV on average (70% of their mean size), and too low in 16. Against seven measured activation energies of eliminations from silanes, halodisilanes and germanes in the gas, r²SCAN+rVV10 with zero-point terms was off by 0.18 eV on average (8%), and missed our mark on the changes between like reactions (0.28 eV off, or about 100% of their mean size). On those molecules ωB97M-V (7%) and CCSD(T) (5%) met our marks. The highest step of one atom's removal didn't predict the measured activation energies of eight whole etches of Si and SiO₂, and missed our mark. Three of those, all by halogens or their atoms, had a stage for which no path to a stable product was found, and the other five were off by 0.8 eV on average (about 80%). RPBE has no dispersion term, so can put a state that dispersion binds, as it does a large adsorbed molecule, far too high. The methods' agreement is therefore also counted without it. A value “on a cluster” is a hybrid's on the slab, corrected to the named method on a cluster that is cut from it, and so isn't independent of that hybrid's."], "members": [{"member": "amorphous SiO₂ with 4.1 OH per nm²; site 1; (*O)₃Si(OH); bond to OH", "note": "Its own record lists a doubt.", "r²SCAN+rVV10": 1.35, "CCSD(T) on a cluster": 1.65, "HSE06-D3(BJ)": 1.5, "rev-vdW-DF2": 1.31, "RPBE": 1.71, "ωB97M-V": 1.53}, {"member": "α-cristobalite SiO₂(101) with 4.9 single silanols per nm²; site 1; (*O)₃Si(OH); bond to OH", "r²SCAN+rVV10": 1.14, "CCSD(T) on a cluster": 1.42, "HSE06-D3(BJ)": 1.27, "rev-vdW-DF2": 1.07, "RPBE": 1.44, "ωB97M-V": 1.28}], "agreement": {"margin": 0.03, "all methods but CCSD(T) on a cluster and RPBE": {"on_each_member's_sign": {"agree": 2, "disagree": 0}, "on_each_pair's_order": {"agree": 1, "disagree": 0}}, "all methods": {"on_each_member's_sign": {"agree": 2, "disagree": 0}, "on_each_pair's_order": {"agree": 1, "disagree": 0}}, "HSE06-D3(BJ) against r²SCAN+rVV10": {"on_each_member's_sign": {"agree": 2, "disagree": 0}, "on_each_pair's_order": {"agree": 1, "disagree": 0}, "mean_difference": 0.14, "mean_absolute_difference_as_percent_of_the_mean_size": 11.2, "mean_absolute_difference_in_changes_between_members_as_percent_of_their_mean_size": 9.5}, "rev-vdW-DF2 against r²SCAN+rVV10": {"on_each_member's_sign": {"agree": 2, "disagree": 0}, "on_each_pair's_order": {"agree": 1, "disagree": 0}, "mean_difference": -0.055, "mean_absolute_difference_as_percent_of_the_mean_size": 4.4, "mean_absolute_difference_in_changes_between_members_as_percent_of_their_mean_size": 14.3}, "ωB97M-V against r²SCAN+rVV10": {"on_each_member's_sign": {"agree": 2, "disagree": 0}, "on_each_pair's_order": {"agree": 1, "disagree": 0}, "mean_difference": 0.16, "mean_absolute_difference_as_percent_of_the_mean_size": 12.9, "mean_absolute_difference_in_changes_between_members_as_percent_of_their_mean_size": 19.0}, "CCSD(T) on a cluster against r²SCAN+rVV10": {"on_each_member's_sign": {"agree": 2, "disagree": 0}, "on_each_pair's_order": {"agree": 1, "disagree": 0}, "mean_difference": 0.29, "mean_absolute_difference_as_percent_of_the_mean_size": 23.3, "mean_absolute_difference_in_changes_between_members_as_percent_of_their_mean_size": 9.5}, "RPBE against r²SCAN+rVV10": {"on_each_member's_sign": {"agree": 2, "disagree": 0}, "on_each_pair's_order": {"agree": 1, "disagree": 0}, "mean_difference": 0.33, "mean_absolute_difference_as_percent_of_the_mean_size": 26.5, "mean_absolute_difference_in_changes_between_members_as_percent_of_their_mean_size": 28.6}}}, {"quantity": "the largest rise on the whole way from the reactants to the products, any desorption included, in eV", "methods_and_checks": ["Plane-wave PAW DFT on slabs in the DFT code, with no zero-point terms. A learned potential proposed the structures, r²SCAN+rVV10 converged them, and any other method is a single point on those. Where 17 saddles from the same search were set against experiments, mostly for small molecules on silicon and metals, r²SCAN+rVV10's energy from the gas was off by 0.38 eV on average (70% of their mean size), and too low in 16. Against seven measured activation energies of eliminations from silanes, halodisilanes and germanes in the gas, r²SCAN+rVV10 with zero-point terms was off by 0.18 eV on average (8%), and missed our mark on the changes between like reactions (0.28 eV off, or about 100% of their mean size). On those molecules ωB97M-V (7%) and CCSD(T) (5%) met our marks. The highest step of one atom's removal didn't predict the measured activation energies of eight whole etches of Si and SiO₂, and missed our mark. Three of those, all by halogens or their atoms, had a stage for which no path to a stable product was found, and the other five were off by 0.8 eV on average (about 80%). RPBE has no dispersion term, so can put a state that dispersion binds, as it does a large adsorbed molecule, far too high. The methods' agreement is therefore also counted without it. A value “on a cluster” is a hybrid's on the slab, corrected to the named method on a cluster that is cut from it, and so isn't independent of that hybrid's."], "members": [{"member": "amorphous SiO₂ with 4.1 OH per nm²; site 1; (*O)₃Si(OH); bond to OH", "note": "Its own record lists a doubt.", "r²SCAN+rVV10": 1.35, "CCSD(T) on a cluster": 1.65, "HSE06-D3(BJ)": 1.5, "rev-vdW-DF2": 1.31, "RPBE": 1.71, "ωB97M-V": 1.53}, {"member": "α-cristobalite SiO₂(101) with 4.9 single silanols per nm²; site 1; (*O)₃Si(OH); bond to OH", "r²SCAN+rVV10": 1.14, "CCSD(T) on a cluster": 1.42, "HSE06-D3(BJ)": 1.27, "rev-vdW-DF2": 1.07, "RPBE": 1.44, "ωB97M-V": 1.28}], "agreement": {"margin": 0.03, "all methods but CCSD(T) on a cluster and RPBE": {"on_each_member's_sign": {"agree": 2, "disagree": 0}, "on_each_pair's_order": {"agree": 1, "disagree": 0}}, "all methods": {"on_each_member's_sign": {"agree": 2, "disagree": 0}, "on_each_pair's_order": {"agree": 1, "disagree": 0}}, "HSE06-D3(BJ) against r²SCAN+rVV10": {"on_each_member's_sign": {"agree": 2, "disagree": 0}, "on_each_pair's_order": {"agree": 1, "disagree": 0}, "mean_difference": 0.14, "mean_absolute_difference_as_percent_of_the_mean_size": 11.2, "mean_absolute_difference_in_changes_between_members_as_percent_of_their_mean_size": 9.5}, "rev-vdW-DF2 against r²SCAN+rVV10": {"on_each_member's_sign": {"agree": 2, "disagree": 0}, "on_each_pair's_order": {"agree": 1, "disagree": 0}, "mean_difference": -0.055, "mean_absolute_difference_as_percent_of_the_mean_size": 4.4, "mean_absolute_difference_in_changes_between_members_as_percent_of_their_mean_size": 14.3}, "ωB97M-V against r²SCAN+rVV10": {"on_each_member's_sign": {"agree": 2, "disagree": 0}, "on_each_pair's_order": {"agree": 1, "disagree": 0}, "mean_difference": 0.16, "mean_absolute_difference_as_percent_of_the_mean_size": 12.9, "mean_absolute_difference_in_changes_between_members_as_percent_of_their_mean_size": 19.0}, "CCSD(T) on a cluster against r²SCAN+rVV10": {"on_each_member's_sign": {"agree": 2, "disagree": 0}, "on_each_pair's_order": {"agree": 1, "disagree": 0}, "mean_difference": 0.29, "mean_absolute_difference_as_percent_of_the_mean_size": 23.3, "mean_absolute_difference_in_changes_between_members_as_percent_of_their_mean_size": 9.5}, "RPBE against r²SCAN+rVV10": {"on_each_member's_sign": {"agree": 2, "disagree": 0}, "on_each_pair's_order": {"agree": 1, "disagree": 0}, "mean_difference": 0.33, "mean_absolute_difference_as_percent_of_the_mean_size": 26.5, "mean_absolute_difference_in_changes_between_members_as_percent_of_their_mean_size": 28.6}}}, {"quantity": "the saddle's energy from the gas, in eV", "methods_and_checks": ["Plane-wave PAW DFT on slabs in the DFT code, with no zero-point terms. A learned potential proposed the structures, r²SCAN+rVV10 converged them, and any other method is a single point on those. Where 17 saddles from the same search were set against experiments, mostly for small molecules on silicon and metals, r²SCAN+rVV10's energy from the gas was off by 0.38 eV on average (70% of their mean size), and too low in 16. Against seven measured activation energies of eliminations from silanes, halodisilanes and germanes in the gas, r²SCAN+rVV10 with zero-point terms was off by 0.18 eV on average (8%), and missed our mark on the changes between like reactions (0.28 eV off, or about 100% of their mean size). On those molecules ωB97M-V (7%) and CCSD(T) (5%) met our marks. The highest step of one atom's removal didn't predict the measured activation energies of eight whole etches of Si and SiO₂, and missed our mark. Three of those, all by halogens or their atoms, had a stage for which no path to a stable product was found, and the other five were off by 0.8 eV on average (about 80%). RPBE has no dispersion term, so can put a state that dispersion binds, as it does a large adsorbed molecule, far too high. The methods' agreement is therefore also counted without it. A value “on a cluster” is a hybrid's on the slab, corrected to the named method on a cluster that is cut from it, and so isn't independent of that hybrid's."], "members": [{"member": "amorphous SiO₂ with 4.1 OH per nm²; site 1; (*O)₃Si(OH); bond to OH", "note": "Its own record lists a doubt.", "r²SCAN+rVV10": 0.83, "CCSD(T) on a cluster": 1.19, "HSE06-D3(BJ)": 1.07, "rev-vdW-DF2": 0.91, "RPBE": 1.67, "ωB97M-V": 1.06}, {"member": "α-cristobalite SiO₂(101) with 4.9 single silanols per nm²; site 1; (*O)₃Si(OH); bond to OH", "r²SCAN+rVV10": 0.68, "CCSD(T) on a cluster": 1.0, "HSE06-D3(BJ)": 0.88, "rev-vdW-DF2": 0.71, "RPBE": 1.42, "ωB97M-V": 0.86}], "agreement": {"margin": 0.03, "all methods but CCSD(T) on a cluster and RPBE": {"on_each_member's_sign": {"agree": 2, "disagree": 0}, "on_each_pair's_order": {"agree": 1, "disagree": 0}}, "all methods": {"on_each_member's_sign": {"agree": 2, "disagree": 0}, "on_each_pair's_order": {"agree": 1, "disagree": 0}}, "HSE06-D3(BJ) against r²SCAN+rVV10": {"on_each_member's_sign": {"agree": 2, "disagree": 0}, "on_each_pair's_order": {"agree": 1, "disagree": 0}, "mean_difference": 0.22, "mean_absolute_difference_as_percent_of_the_mean_size": 29.1, "mean_absolute_difference_in_changes_between_members_as_percent_of_their_mean_size": 26.7}, "rev-vdW-DF2 against r²SCAN+rVV10": {"on_each_member's_sign": {"agree": 2, "disagree": 0}, "on_each_pair's_order": {"agree": 1, "disagree": 0}, "mean_difference": 0.055, "mean_absolute_difference_as_percent_of_the_mean_size": 7.3, "mean_absolute_difference_in_changes_between_members_as_percent_of_their_mean_size": 33.3}, "ωB97M-V against r²SCAN+rVV10": {"on_each_member's_sign": {"agree": 2, "disagree": 0}, "on_each_pair's_order": {"agree": 1, "disagree": 0}, "mean_difference": 0.205, "mean_absolute_difference_as_percent_of_the_mean_size": 27.2, "mean_absolute_difference_in_changes_between_members_as_percent_of_their_mean_size": 33.3}, "CCSD(T) on a cluster against r²SCAN+rVV10": {"on_each_member's_sign": {"agree": 2, "disagree": 0}, "on_each_pair's_order": {"agree": 1, "disagree": 0}, "mean_difference": 0.34, "mean_absolute_difference_as_percent_of_the_mean_size": 45.0, "mean_absolute_difference_in_changes_between_members_as_percent_of_their_mean_size": 26.7}, "RPBE against r²SCAN+rVV10": {"on_each_member's_sign": {"agree": 2, "disagree": 0}, "on_each_pair's_order": {"agree": 1, "disagree": 0}, "mean_difference": 0.79, "mean_absolute_difference_as_percent_of_the_mean_size": 104.6, "mean_absolute_difference_in_changes_between_members_as_percent_of_their_mean_size": 66.7}}}, {"quantity": "the adsorption energy, in eV", "methods_and_checks": ["Plane-wave PAW DFT on slabs in the DFT code, with no zero-point terms. A learned potential proposed the structures, r²SCAN+rVV10 converged them, and any other method is a single point on those. Where 17 saddles from the same search were set against experiments, mostly for small molecules on silicon and metals, r²SCAN+rVV10's energy from the gas was off by 0.38 eV on average (70% of their mean size), and too low in 16. Against seven measured activation energies of eliminations from silanes, halodisilanes and germanes in the gas, r²SCAN+rVV10 with zero-point terms was off by 0.18 eV on average (8%), and missed our mark on the changes between like reactions (0.28 eV off, or about 100% of their mean size). On those molecules ωB97M-V (7%) and CCSD(T) (5%) met our marks. The highest step of one atom's removal didn't predict the measured activation energies of eight whole etches of Si and SiO₂, and missed our mark. Three of those, all by halogens or their atoms, had a stage for which no path to a stable product was found, and the other five were off by 0.8 eV on average (about 80%). RPBE has no dispersion term, so can put a state that dispersion binds, as it does a large adsorbed molecule, far too high. The methods' agreement is therefore also counted without it. A value “on a cluster” is a hybrid's on the slab, corrected to the named method on a cluster that is cut from it, and so isn't independent of that hybrid's."], "members": [{"member": "amorphous SiO₂ with 4.1 OH per nm²; site 1; (*O)₃Si(OH); bond to OH", "note": "Its own record lists a doubt.", "r²SCAN+rVV10": -0.52, "CCSD(T) on a cluster": -0.46, "HSE06-D3(BJ)": -0.43, "rev-vdW-DF2": -0.41, "RPBE": -0.04, "ωB97M-V": -0.47}, {"member": "α-cristobalite SiO₂(101) with 4.9 single silanols per nm²; site 1; (*O)₃Si(OH); bond to OH", "r²SCAN+rVV10": -0.46, "CCSD(T) on a cluster": -0.42, "HSE06-D3(BJ)": -0.4, "rev-vdW-DF2": -0.35, "RPBE": -0.01, "ωB97M-V": -0.42}], "agreement": {"margin": 0.03, "all methods but CCSD(T) on a cluster and RPBE": {"on_each_member's_sign": {"agree": 2, "disagree": 0}, "on_each_pair's_order": {"agree": 0, "disagree": 0, "too_close_to_tell": 1}}, "all methods": {"on_each_member's_sign": {"agree": 1, "disagree": 0, "too_close_to_tell": 1}, "on_each_pair's_order": {"agree": 0, "disagree": 0, "too_close_to_tell": 1}}, "HSE06-D3(BJ) against r²SCAN+rVV10": {"on_each_member's_sign": {"agree": 2, "disagree": 0}, "on_each_pair's_order": {"agree": 0, "disagree": 0, "too_close_to_tell": 1}, "mean_difference": 0.075, "mean_absolute_difference_as_percent_of_the_mean_size": 15.3, "mean_absolute_difference_in_changes_between_members_as_percent_of_their_mean_size": 50.0}, "rev-vdW-DF2 against r²SCAN+rVV10": {"on_each_member's_sign": {"agree": 2, "disagree": 0}, "on_each_pair's_order": {"agree": 1, "disagree": 0}, "mean_difference": 0.11, "mean_absolute_difference_as_percent_of_the_mean_size": 22.4, "mean_absolute_difference_in_changes_between_members_as_percent_of_their_mean_size": 0.0}, "ωB97M-V against r²SCAN+rVV10": {"on_each_member's_sign": {"agree": 2, "disagree": 0}, "on_each_pair's_order": {"agree": 1, "disagree": 0}, "mean_difference": 0.045, "mean_absolute_difference_as_percent_of_the_mean_size": 9.2, "mean_absolute_difference_in_changes_between_members_as_percent_of_their_mean_size": 16.7}, "CCSD(T) on a cluster against r²SCAN+rVV10": {"on_each_member's_sign": {"agree": 2, "disagree": 0}, "on_each_pair's_order": {"agree": 1, "disagree": 0}, "mean_difference": 0.05, "mean_absolute_difference_as_percent_of_the_mean_size": 10.2, "mean_absolute_difference_in_changes_between_members_as_percent_of_their_mean_size": 33.3}, "RPBE against r²SCAN+rVV10": {"on_each_member's_sign": {"agree": 1, "disagree": 0, "too_close_to_tell": 1}, "on_each_pair's_order": {"agree": 0, "disagree": 0, "too_close_to_tell": 1}, "mean_difference": 0.465, "mean_absolute_difference_as_percent_of_the_mean_size": 94.9, "mean_absolute_difference_in_changes_between_members_as_percent_of_their_mean_size": 50.0}}}, {"quantity": "the reaction energy, in eV", "methods_and_checks": ["Plane-wave PAW DFT on slabs in the DFT code, with no zero-point terms. A learned potential proposed the structures, r²SCAN+rVV10 converged them, and any other method is a single point on those. Where 17 saddles from the same search were set against experiments, mostly for small molecules on silicon and metals, r²SCAN+rVV10's energy from the gas was off by 0.38 eV on average (70% of their mean size), and too low in 16. Against seven measured activation energies of eliminations from silanes, halodisilanes and germanes in the gas, r²SCAN+rVV10 with zero-point terms was off by 0.18 eV on average (8%), and missed our mark on the changes between like reactions (0.28 eV off, or about 100% of their mean size). On those molecules ωB97M-V (7%) and CCSD(T) (5%) met our marks. The highest step of one atom's removal didn't predict the measured activation energies of eight whole etches of Si and SiO₂, and missed our mark. Three of those, all by halogens or their atoms, had a stage for which no path to a stable product was found, and the other five were off by 0.8 eV on average (about 80%). RPBE has no dispersion term, so can put a state that dispersion binds, as it does a large adsorbed molecule, far too high. The methods' agreement is therefore also counted without it. A value “on a cluster” is a hybrid's on the slab, corrected to the named method on a cluster that is cut from it, and so isn't independent of that hybrid's."], "members": [{"member": "amorphous SiO₂ with 4.1 OH per nm²; site 1; (*O)₃Si(OH); bond to OH", "note": "Its own record lists a doubt.", "r²SCAN+rVV10": -0.72, "CCSD(T) on a cluster": -0.74, "HSE06-D3(BJ)": -0.69, "rev-vdW-DF2": -0.68, "RPBE": -0.73, "ωB97M-V": -0.71}, {"member": "α-cristobalite SiO₂(101) with 4.9 single silanols per nm²; site 1; (*O)₃Si(OH); bond to OH", "r²SCAN+rVV10": -0.72, "CCSD(T) on a cluster": -0.73, "HSE06-D3(BJ)": -0.72, "rev-vdW-DF2": -0.69, "RPBE": -0.78, "ωB97M-V": -0.69}], "agreement": {"margin": 0.03, "all methods but CCSD(T) on a cluster and RPBE": {"on_each_member's_sign": {"agree": 2, "disagree": 0}, "on_each_pair's_order": {"agree": 0, "disagree": 0, "too_close_to_tell": 1}}, "all methods": {"on_each_member's_sign": {"agree": 2, "disagree": 0}, "on_each_pair's_order": {"agree": 0, "disagree": 0, "too_close_to_tell": 1}}, "HSE06-D3(BJ) against r²SCAN+rVV10": {"on_each_member's_sign": {"agree": 2, "disagree": 0}, "on_each_pair's_order": {"agree": 0, "disagree": 0, "too_close_to_tell": 1}, "mean_difference": 0.015, "mean_absolute_difference_as_percent_of_the_mean_size": 2.1, "mean_absolute_difference_in_changes_between_members_as_percent_of_their_mean_size": null}, "rev-vdW-DF2 against r²SCAN+rVV10": {"on_each_member's_sign": {"agree": 2, "disagree": 0}, "on_each_pair's_order": {"agree": 0, "disagree": 0, "too_close_to_tell": 1}, "mean_difference": 0.035, "mean_absolute_difference_as_percent_of_the_mean_size": 4.9, "mean_absolute_difference_in_changes_between_members_as_percent_of_their_mean_size": null}, "ωB97M-V against r²SCAN+rVV10": {"on_each_member's_sign": {"agree": 2, "disagree": 0}, "on_each_pair's_order": {"agree": 0, "disagree": 0, "too_close_to_tell": 1}, "mean_difference": 0.02, "mean_absolute_difference_as_percent_of_the_mean_size": 2.8, "mean_absolute_difference_in_changes_between_members_as_percent_of_their_mean_size": null}, "CCSD(T) on a cluster against r²SCAN+rVV10": {"on_each_member's_sign": {"agree": 2, "disagree": 0}, "on_each_pair's_order": {"agree": 0, "disagree": 0, "too_close_to_tell": 1}, "mean_difference": -0.015, "mean_absolute_difference_as_percent_of_the_mean_size": 2.1, "mean_absolute_difference_in_changes_between_members_as_percent_of_their_mean_size": null}, "RPBE against r²SCAN+rVV10": {"on_each_member's_sign": {"agree": 2, "disagree": 0}, "on_each_pair's_order": {"agree": 0, "disagree": 0, "too_close_to_tell": 1}, "mean_difference": -0.035, "mean_absolute_difference_as_percent_of_the_mean_size": 4.9, "mean_absolute_difference_in_changes_between_members_as_percent_of_their_mean_size": null}}}]}